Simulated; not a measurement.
{"formula": "ZnFe4F12", "space_group": "C2/m", "property": "electric field gradients and quadrupole couplings", "method": {"name": "r²SCAN+U (U = 2.5 eV on Fe)", "program": "dft", "known_error": "In our tests on 74 crystals, none a known magnet or with a U, 83 quadrupole couplings lay typically 10% from the measured ones, but small ones can be far off, and in four salts with nearly degenerate d orbitals Fe's Mössbauer splittings were mostly 1.6 to 3 times too large."}, "notes": ["The gradients are for atoms at rest. Vzz is the tensor's principal value of largest size. A coupling is the size of eQVzz/h, for the isotope's tabulated quadrupole moment Q (Stone, IAEA, INDC(NDS)-0833, 2021). A site's number counts its element's sites in the structure's order.", "The gradients are those of the magnetic state, whose order, uneven filling of the orbitals or slight distortion can give a site a gradient or an asymmetry that the structure's symmetry forbids. Where it makes a site's atoms differ, the largest is given. An NQR line leaves out the hyperfine field of that order, which would split it.", "The remaining notes are on the crystal's structure and ground state.", "In our tests on five chlorides and bromides, the gap in r²SCAN with a U was up to 1.5 eV too narrow. We have tested no fluoride, whose gap may be several eV too narrow.", "r²SCAN+U can choose the wrong magnetic order, or give one to a crystal that really has none."], "caution": "The crystal's structure or ground state is in some doubt; see the notes after the results.", "values": {"sites": {"Zn": {"Vzz_1e21_V_per_m2": 4.78, "asymmetry": 0.73, "Vzz_axis": "at 68° to its shortest bond (to F)", "isotope": "67Zn", "quadrupole_coupling_size_MHz": 14.1, "highest_NQR_line_MHz": 3.9}, "Fe1": {"Vzz_1e21_V_per_m2": 14.2, "asymmetry": 0.7}, "Fe2": {"Vzz_1e21_V_per_m2": -4.28, "asymmetry": 0.49}, "F1": {"Vzz_1e21_V_per_m2": -7.63, "asymmetry": 0.03}, "F2": {"Vzz_1e21_V_per_m2": 11.8, "asymmetry": 0.22}, "F3": {"Vzz_1e21_V_per_m2": -8.33, "asymmetry": 0.57}, "F4": {"Vzz_1e21_V_per_m2": 10.3, "asymmetry": 0.16}}}, "structure": {"cell": {"a": 10.426, "b": 7.648, "c": 7.387, "beta": 130.47}, "sites": [["Zn", "2a", 0, 0, 0], ["Fe", "4e", 0.25, 0.25, 0], ["Fe", "4f", 0.25, 0.25, 0.5], ["F", "4i", 0.2263, 0, 0.0805], ["F", "4i", 0.2986, 0, 0.5065], ["F", "8j", 0.0215, 0.2032, 0.203], ["F", "8j", 0.1958, 0.195, 0.6956]], "relaxed_in": "r²SCAN+U (U = 2.5 eV on Fe)", "starting_structure": "a calculated one from the Alexandria database"}, "ground_state": {"method": "r²SCAN+U", "program": "dft", "energy_above_hull_meV_per_atom": 56, "magnetic_order": "antiferromagnetic"}, "notes_on_the_results": {"notes": ["The remaining notes are on the crystal's structure and ground state.", "The electrons with a U may settle in several states, and this is the lowest that a search found in this cell."]}, "run_times": {"this_property": ["r²SCAN+U single point with electric field gradients (34 atoms, 90 k-points, spin-polarised): 57 s on 16 vCPUs (AMD EPYC)."]}}